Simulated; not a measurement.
{"formula": "RuIr3O8", "space_group": "Immm", "property": "shifts of the vibrations at Γ with pressure", "method": {"name": "harmonic modes at Γ, from force constants by displacements in r²SCAN, in cells with 2% less and more volume, with the shape and atoms relaxed, in the same magnetic order", "program": "The DFT code, with our own scripts for the modes and their slopes", "known_error": "In our only test on a metal, Sb, the slope was nearly twice the measured one, while in 14 insulators without moments, half of 62 measured slopes, all under 10 cm⁻¹ per GPa, were met within 0.4."}, "notes": ["A Grüneisen parameter is −d ln ν/d ln V, and a slope is that times the frequency over the bulk modulus, both at zero pressure and 0 K.", "In our tests, two codes' Grüneisen parameters differed by up to 0.15 for lines above 170 cm⁻¹, and mostly by up to 0.4 for those from 90 to 150, and none under 90 was compared.", "The k-points can move a metal's low modes far: in our tests a denser mesh raised one by half in one metal, and made a large imaginary one real in another.", "The values leave out spin–orbit coupling.", "The remaining notes are on the crystal's structure and ground state.", "Without a U, r²SCAN can turn an insulating oxide or halide with moments into a metal.", "The magnetic orders were compared without spin–orbit coupling, which is strong on Ru, and can change which is lowest.", "r²SCAN can give a metal moments that are too large, or that the real one lacks, and can choose the wrong order."], "caution": "Some of these results are doubtful; see the notes after them.", "values": {"highest_mode_slope_cm-1_per_GPa": 5.5, "highest_mode_gruneisen_parameter": 2.06, "least_gruneisen_parameter_of_modes_from_50_cm-1": -2.75, "modes": [{"frequency_cm-1": 176, "symmetry": "B2g", "allowed_in": "Raman", "gruneisen_parameter": 0.46, "slope_cm-1_per_GPa": 0.3, "kinetic_energy_and_motion": "Ir 86%"}, {"frequency_cm-1": 180, "symmetry": "B1g", "allowed_in": "Raman", "gruneisen_parameter": 1.09, "slope_cm-1_per_GPa": 0.7, "kinetic_energy_and_motion": "Ir 96%"}, {"frequency_cm-1": 185, "symmetry": "B3g", "allowed_in": "Raman", "gruneisen_parameter": -2.75, "slope_cm-1_per_GPa": -1.8, "kinetic_energy_and_motion": "O 100%"}, {"frequency_cm-1": 187, "symmetry": "B3u", "allowed_in": "infrared", "gruneisen_parameter": 1.28, "slope_cm-1_per_GPa": 0.8, "kinetic_energy_and_motion": "Ir 82%"}, {"frequency_cm-1": 192, "symmetry": "B2u", "allowed_in": "infrared", "gruneisen_parameter": 0.53, "slope_cm-1_per_GPa": 0.4, "kinetic_energy_and_motion": "Ir 61%, Ru 20%, O 19%"}, {"frequency_cm-1": 196, "symmetry": "B1u", "allowed_in": "infrared", "gruneisen_parameter": 1.35, "slope_cm-1_per_GPa": 0.9, "kinetic_energy_and_motion": "Ir 69%, Ru 27%"}, {"frequency_cm-1": 249, "symmetry": "B1u", "allowed_in": "infrared", "gruneisen_parameter": 1.75, "slope_cm-1_per_GPa": 1.5, "kinetic_energy_and_motion": "Ru 49%, Ir 46%"}, {"frequency_cm-1": 258, "symmetry": "B2u", "allowed_in": "infrared", "gruneisen_parameter": 1.31, "slope_cm-1_per_GPa": 1.2, "kinetic_energy_and_motion": "Ir 47%, Ru 45%"}, {"frequency_cm-1": 281, "symmetry": "Ag", "allowed_in": "Raman", "gruneisen_parameter": 1.27, "slope_cm-1_per_GPa": 1.3, "kinetic_energy_and_motion": "Ir 98%"}, {"frequency_cm-1": 329, "symmetry": "B3u", "allowed_in": "infrared", "gruneisen_parameter": 1.29, "slope_cm-1_per_GPa": 1.5, "kinetic_energy_and_motion": "Ru 65%, Ir 32%"}, {"frequency_cm-1": 339, "symmetry": "B2u", "allowed_in": "infrared", "gruneisen_parameter": 0.8, "slope_cm-1_per_GPa": 1.0, "kinetic_energy_and_motion": "O 75%, Ru 18%"}, {"frequency_cm-1": 356, "symmetry": "B2g", "allowed_in": "Raman", "gruneisen_parameter": 0.62, "slope_cm-1_per_GPa": 0.8, "kinetic_energy_and_motion": "O 87%"}, {"frequency_cm-1": 363, "symmetry": "Au", "allowed_in": "neither Raman nor infrared", "gruneisen_parameter": 0.25, "slope_cm-1_per_GPa": 0.3, "kinetic_energy_and_motion": "O 100%"}, {"frequency_cm-1": 363, "symmetry": "B3g", "allowed_in": "Raman", "gruneisen_parameter": 0.22, "slope_cm-1_per_GPa": 0.3, "kinetic_energy_and_motion": "O 100%"}, {"frequency_cm-1": 396, "symmetry": "B3g", "allowed_in": "Raman", "gruneisen_parameter": 0.34, "slope_cm-1_per_GPa": 0.5, "kinetic_energy_and_motion": "O 100%"}, {"frequency_cm-1": 403, "symmetry": "B2u", "allowed_in": "infrared", "gruneisen_parameter": 0.61, "slope_cm-1_per_GPa": 0.9, "kinetic_energy_and_motion": "O 90%"}, {"frequency_cm-1": 423, "symmetry": "B1u", "allowed_in": "infrared", "gruneisen_parameter": 0.61, "slope_cm-1_per_GPa": 0.9, "kinetic_energy_and_motion": "O 87%"}, {"frequency_cm-1": 541, "symmetry": "B1g", "allowed_in": "Raman", "gruneisen_parameter": 1.59, "slope_cm-1_per_GPa": 3.0, "kinetic_energy_and_motion": "O 100%; stretches Ru–O and Ir–O"}, {"frequency_cm-1": 566, "symmetry": "B2g", "allowed_in": "Raman", "gruneisen_parameter": 1.78, "slope_cm-1_per_GPa": 3.6, "kinetic_energy_and_motion": "O 100%; stretches Ir–O"}, {"frequency_cm-1": 569, "symmetry": "B2u", "allowed_in": "infrared", "gruneisen_parameter": 1.48, "slope_cm-1_per_GPa": 3.0, "kinetic_energy_and_motion": "O 99%; stretches Ru–O and Ir–O"}, {"frequency_cm-1": 591, "symmetry": "B2g", "allowed_in": "Raman", "gruneisen_parameter": 1.39, "slope_cm-1_per_GPa": 2.9, "kinetic_energy_and_motion": "O 99%; stretches Ir–O"}, {"frequency_cm-1": 624, "symmetry": "Ag", "allowed_in": "Raman", "gruneisen_parameter": 1.39, "slope_cm-1_per_GPa": 3.1, "kinetic_energy_and_motion": "O 98%; stretches Ru–O and Ir–O"}, {"frequency_cm-1": 636, "symmetry": "B1u", "allowed_in": "infrared", "gruneisen_parameter": 2.45, "slope_cm-1_per_GPa": 5.5, "kinetic_energy_and_motion": "O 95%; stretches Ir–O and Ru–O"}, {"frequency_cm-1": 637, "symmetry": "B3u", "allowed_in": "infrared", "gruneisen_parameter": 1.48, "slope_cm-1_per_GPa": 3.3, "kinetic_energy_and_motion": "O 97%; stretches Ir–O"}, {"frequency_cm-1": 651, "symmetry": "B1g", "allowed_in": "Raman", "gruneisen_parameter": 2.3, "slope_cm-1_per_GPa": 5.3, "kinetic_energy_and_motion": "O 96%; stretches Ir–O"}, {"frequency_cm-1": 670, "symmetry": "B3u", "allowed_in": "infrared", "gruneisen_parameter": 1.37, "slope_cm-1_per_GPa": 3.2, "kinetic_energy_and_motion": "O 85%; stretches Ir–O"}, {"frequency_cm-1": 695, "symmetry": "B3u", "allowed_in": "infrared", "gruneisen_parameter": 1.39, "slope_cm-1_per_GPa": 3.4, "kinetic_energy_and_motion": "O 97%; stretches Ir–O"}, {"frequency_cm-1": 709, "symmetry": "Ag", "allowed_in": "Raman", "gruneisen_parameter": 1.98, "slope_cm-1_per_GPa": 5.0, "kinetic_energy_and_motion": "O 100%; stretches Ir–O"}, {"frequency_cm-1": 720, "symmetry": "Ag", "allowed_in": "Raman", "gruneisen_parameter": 2.13, "slope_cm-1_per_GPa": 5.4, "kinetic_energy_and_motion": "O 100%; stretches Ir–O"}, {"frequency_cm-1": 724, "symmetry": "B2u", "allowed_in": "infrared", "gruneisen_parameter": 2.07, "slope_cm-1_per_GPa": 5.3, "kinetic_energy_and_motion": "O 92%; stretches Ir–O"}, {"frequency_cm-1": 726, "symmetry": "B1u", "allowed_in": "infrared", "gruneisen_parameter": 2.07, "slope_cm-1_per_GPa": 5.3, "kinetic_energy_and_motion": "O 93%; stretches Ir–O"}, {"frequency_cm-1": 749, "symmetry": "B3u", "allowed_in": "infrared", "gruneisen_parameter": 2.1, "slope_cm-1_per_GPa": 5.6, "kinetic_energy_and_motion": "O 100%; stretches Ir–O"}, {"frequency_cm-1": 759, "symmetry": "Ag", "allowed_in": "Raman", "gruneisen_parameter": 2.06, "slope_cm-1_per_GPa": 5.5, "kinetic_energy_and_motion": "O 100%; stretches Ir–O"}], "bulk_modulus_GPa": 283, "percent_change_of_axes_for_1_percent_of_volume": {"a": 0.18, "b": 0.4, "c": 0.42}}, "structure": {"cell": {"a": 6.301, "b": 6.342, "c": 6.346}, "sites": [["Ru", "2a", 0, 0, 0], ["Ir", "2b", 0, 0.5, 0.5], ["Ir", "4f", 0.2509, 0.5, 0], ["O", "4i", 0, 0, 0.3077], ["O", "4j", 0.5, 0, 0.3081], ["O", "8n", 0.2493, 0.1918, 0]], "relaxed_in": "r²SCAN", "starting_structure": "an ordered model of a disordered alloy, made by putting other elements into a structure from the Materials Project or the Crystallography Open Database and relaxing it with the learned potential PET-OMat"}, "ground_state": {"method": "r²SCAN", "program": "dft", "energy_above_hull_meV_per_atom": 0, "magnetic_order": "ferromagnetic"}, "notes_on_the_results": {"notes": ["If it's really a metal, free electrons largely hide the infrared lines.", "A separate calculation of its harmonic spectrum, by frozen waves, found no imaginary mode at its own wavevectors."]}, "run_times": {"this_property": ["r²SCAN relaxation in a fixed cell, 7 runs (12 atoms, 9×9×9 k-mesh, spin-polarised): from 23 s (3 steps) to 34 s (4 steps) on 16 vCPUs (AMD EPYC), summing to 3.3 min.", "r²SCAN finite-difference Γ-point phonons with their ground state, 3 runs (12 atoms, 9×9×9 k-mesh, spin-polarised): 8.2 to 12 min each on 16 vCPUs (AMD EPYC), summing to 31 min.", "Together these used 9.1 vCPU-hours."]}}